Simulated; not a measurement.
{"formula": "Cs2UBr6", "space_group": "Fm-3m", "property": "effective masses", "method": {"name": "r²SCAN+U without spin–orbit coupling or phonons, as the bare bands' conductivity masses, averaged over each edge's carriers at 300 K", "program": "The DFT code and BoltzTraP2 26.3.1"}, "notes": ["The distance to the next band is the least at one k-point, among the states within 0.1 eV of the edge.", "The masses are averaged over magnetic domains.", "A density-of-states mass is that of one band with both spins which would hold as many carriers.", "The moments are held in their order, which a real crystal may have lost at 300 K. Another order, even of nearly the same energy, can halve or double a heavy mass.", "These masses can depend strongly on the U, and with the same U two codes differed by a quarter in one of our tests. Real carriers in such a crystal may hop as small polarons, which are left out.", "In reality an actinide's 5f bands are much changed by spin–orbit coupling and by correlation, which are left out, so the figures for any edge that is made of them are only a rough guide.", "The remaining notes are on the crystal's structure and ground state.", "The ground state's moments on uranium are the spins alone, without the orbital moments that spin–orbit coupling brings. The real moments on uranium, and their order, may be quite different, or they may vanish.", "In our tests on UO₂, CeO₂ and CeF₃, the gap in r²SCAN+U was about 1 to 3 eV too narrow (against the measured gaps in Chen and Kaltsoyannis, J. Phys. Chem. C 126, 11426, 2022; Lukens et al., Chemical Science, 2023; and Itoh et al., Journal of Luminescence, 2009).", "With spin–orbit coupling a gap in r²SCAN+U is usually too narrow, so it needn't be nearer the real one than the gap without.", "r²SCAN+U can choose the wrong magnetic order, or give one to a crystal that really has none.", "With a U, an order of the f orbitals can distort a crystal far more than it really does."], "caution": "Some of these results are doubtful; see the notes after them.", "structure": {"cell": {"a": 11.227}, "sites": [["Cs", "8c", 0.25, 0.25, 0.25], ["U", "4a", 0, 0, 0], ["Br", "24e", 0.2482, 0, 0]], "relaxed_in": "r²SCAN+U (U = 1 eV on uranium)", "starting_structure": "a calculated one from the Materials Project"}, "values": {"electron_mass_mₑ": 9.3, "electron_density_of_states_mass_mₑ": 7.9, "effective_density_of_conduction_states_at_300_K_per_cm3": 5.6e+20, "conduction_bottom_at": "L", "distance_to_the_next_conduction_band_of_its_spin_eV": 0.0, "distance_to_the_conduction_bottom_of_the_other_spin_eV": 1.0, "hole_mass_mₑ": 7.1, "hole_density_of_states_mass_mₑ": 3.2, "effective_density_of_valence_states_at_300_K_per_cm3": 1.5e+20, "valence_top_at": "L", "distance_to_the_next_valence_band_of_its_spin_eV": 0.0, "distance_to_the_valence_top_of_the_other_spin_eV": 0.9}, "ground_state": {"method": "r²SCAN+U", "program": "dft", "energy_above_hull_meV_per_atom": 0, "magnetic_order": "ferromagnetic", "kind_of_order_is_decided_in_this_method": false}, "notes_on_the_results": {"notes": ["The gap of these bands, 1.70 eV, is well under HSE06's, 3.01, so their edges may be other states than the real ones, or have other shapes.", "The remaining notes are on the crystal's structure and ground state.", "The crystal's relaxation began in space group I4/mmm with 9 atoms in the primitive cell, and ended within 0.03 Å of the higher symmetry of space group Fm-3m.", "The magnetic order is undecided, since the lowest states are too close to rank with confidence. The spins lie 7.9 Å or more apart and hardly couple, so they would be paramagnetic at all but the lowest temperatures.", "The gap depends on the order: in r²SCAN+U and on the same k-points, another state, with opposed spins and no net moment, has a gap that is 0.09 eV wider.", "An order of the f orbitals strains the crystal by up to 0.4% and shifts atoms by up to 0.01 Å, which is averaged out in the structure that is given."], "on_the_method": {"known_error": "We have no test on magnets or on bands as narrow as its electrons' and holes', whose masses depend strongly on the functional and the U, and whose real carriers often hop as small polarons."}}, "run_times": {"this_property": ["r²SCAN+U single point with band energies, 4 runs (9 atoms, 128 k-points, spin-polarised): from 23 s (bands at 46 k-points) to 45 s (bands at 320 k-points) on 16 vCPUs (AMD EPYC), summing to 2.6 min.", "BoltzTraP2, band interpolation and Boltzmann transport (9 atoms, 4 bands, 292 irreducible k-points): 3 s on 4 vCPUs (AMD EPYC).", "Together these used 42 vCPU-minutes."]}}